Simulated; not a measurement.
{"formula": "HfAuSi", "space_group": "Cmcm", "property": "relaxed structure and formation energy", "method": {"name": "r²SCAN", "program": "our DFT code", "known_error": "On alloys and other crystals with few anions or none in our tests, it missed measured formation enthalpies by 0.05 eV per atom and volumes by 1.5% on average. Its competing phases and elements may have used any of our builds. Put on one zero, their energies agreed within 0.13 meV per atom in nine of ten, but about one magnetic run in fifty ended in another state."}, "notes": ["A learned potential took the relaxation's first steps, and DFT finished it. No distortion of lower symmetry was looked for, except any that an order of spins or orbitals brings, so the crystal may be unstable against one.", "The values with spin–orbit coupling rest on a further run, with no atom moved. All the others leave it out. In our tests on six compounds, our DFT code and VASP differed by 0.01 eV per atom on average in the coupling's effect on the formation energy.", "The hull is built from a list of measured and predicted phases of these elements, in the same method. Most of those were relaxed by a learned potential and then loosely by DFT, which in a few left the potential's cell as it was.", "In our tests the cohesive energies of 22 transition metals missed by 0.4 eV per atom on average, and a compound carries its elements' errors in proportion.", "The states at the Fermi level are averaged over about 0.1 eV.", "The formation energy is relative to hcp Hf, fcc Au and diamond Si."], "structure": {"cell": {"a": 3.613, "b": 15.045, "c": 3.775}, "sites": [["Hf", "4c", 0, 0.0949, 0.25], ["Au", "4c", 0, 0.2894, 0.25], ["Si", "4c", 0, 0.454, 0.25]], "relaxed_in": "r²SCAN", "before_relaxation": {"source": "a calculated one from the Alexandria database", "space_group": "Cmcm", "cell": {"a": 3.651, "b": 15.189, "c": 3.769}, "sites": [["Hf", "4c", 0, 0.0948, 0.25], ["Au", "4c", 0, 0.2895, 0.25], ["Si", "4c", 0, 0.4536, 0.25]]}}, "values": {"formation_energy_eV_per_atom": -0.537, "energy_above_hull_meV_per_atom": 72, "cohesive_energy_eV_per_atom": 5.35, "band_gap_eV": 0.0, "states_at_fermi_level_per_eV_per_atom": 0.36, "unenhanced_sommerfeld_coefficient_mJ_per_K2_per_mol_of_atoms": 0.86, "density_g_per_cm3": 13.06, "volume_Å3_per_atom": 17.1, "magnetic_order": "none", "formation_energy_with_spin_orbit_eV_per_atom": -0.549, "band_gap_with_spin_orbit_eV": 0.0, "states_at_fermi_level_with_spin_orbit_per_eV_per_atom": 0.37, "dimensions_of_bonding": 3, "is_polar": false, "nearest_neighbours_Å": {"Si–Si": 2.34, "Au–Si": 2.48, "Hf–Si": 2.71}, "neighbours": {"Hf": "6 Si (4 at 2.71 and 2 at 2.78 Å), 5 Au (1 at 2.93 and 4 at 3.14 Å) and 4 Hf (2 at 3.42 and 2 at 3.61 Å)", "Au": "1 Si at 2.48 Å, 4 Au at 2.87 Å and 5 Hf (1 at 2.93 and 4 at 3.14 Å)", "Si": "2 Si at 2.34 Å, 1 Au at 2.48 Å and 6 Hf (4 at 2.71 and 2 at 2.78 Å)"}, "lowest_mixture_of_other_formulas": [{"formula": "HfSi", "space_group": "Pnma", "share_of_atoms": 0.5, "formation_energy_eV_per_atom": -0.857, "structure_is_from": "the Materials Project"}, {"formula": "HfAu4", "space_group": "Pnma", "share_of_atoms": 0.417, "formation_energy_eV_per_atom": -0.433, "structure_is_by_analogy": true}, {"formula": "Si", "share_of_atoms": 0.083}], "energy_above_that_mixture_meV_per_atom": 72}, "notes_on_the_results": {"notes": ["Another structure of this formula, one built by analogy with a form of HfCuSi, in space group Pnma, lies 39 meV per atom below the crystal. That structure has a formation energy of −0.576 eV per atom and 17.0 Å³ per atom, and is listed with 12 atoms in its primitive cell. On its own mesh of k-points, that structure's gap is zero in r²SCAN.", "No lower state came from starting with parallel or opposed spins."]}, "run_times": {"relaxation_and_ground_state": ["The learned potential PET-MAD, first guess at the structure, which DFT may not use (6 atoms): 16 s on 4 vCPUs (AMD EPYC).", "Our DFT code, r²SCAN single point, 10 runs: from 12 s (6 atoms, 336 k-points, light settings) to 31 s (12 atoms, 160 k-points, spin-polarised, light settings) on 4 vCPUs (Intel Xeon), summing to 3.3 min.", "Our DFT code, r²SCAN single point, 3 runs (12 atoms, spin-polarised, light settings): from 7 s (168 k-points) to 25 s (192 k-points) on 16 vCPUs, summing to 46 s.", "Our DFT code, r²SCAN relaxation (6 atoms, 384 k-points, 6 steps): 22 s on 4 vCPUs (Intel Xeon).", "Our DFT code, r²SCAN relaxation (6 atoms, 1,080 k-points, 5 steps): 19 s on 16 vCPUs (Intel Xeon).", "Our DFT code, r²SCAN single point with band energies (6 atoms, 540 k-points, bands at 351 k-points): 9 s on 16 vCPUs (Intel Xeon).", "Our DFT code, r²SCAN single point with density of states (6 atoms, 200 k-points, 1,600-point k-mesh for the density of states): 21 s on 4 vCPUs (Intel Xeon).", "Our DFT code, r²SCAN+SOC single point with density of states (6 atoms, 200 k-points, 1,600-point k-mesh for the density of states): 49 s on 16 vCPUs (Intel Xeon).", "Together these used 50 vCPU-minutes."]}}